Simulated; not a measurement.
{"formula": "YCuOSe", "space_group": "P4/nmm", "property": "point defect", "of": {"defect": "V on Cu's site"}, "method": {"name": "DD-RSH-CAM supercell at one k-point, with the atoms held where r²SCAN left them after a search in PBEsol, and corrected for its size", "program": "Our DFT code for the hybrid's energies, with VASP 6.6.1 for the search and the defect's orbitals, our DFT code for the band gap and the permittivities, and pydefect 0.10.1 for the correction", "known_error": "Only four levels of V to Ni in semiconductors were checked, which were 0.5 eV from measured ones on average and up to 1.2. Those checks against measurement, and any on this hybrid's levels in the notes, took its energies from VASP, and weren't repeated with our DFT code's, which are used here."}, "notes": ["Charges from +4 to −2 were calculated, in a supercell of 64 atoms whose images lie 11.0 Å apart. There, at one mean-value k-point, away from Γ, VASP relaxed 43 defect structures with PBEsol, and then, with r²SCAN, the best at each charge that the defect held. A relaxation stops, often at its first step in the second functional, once it is predicted to gain under 4 meV more in the first or 8 meV in the second, and that gain is counted. One that runs out of steps may have up to 50 meV left. The size correction (after Kumagai and Oba) uses a static permittivity of 14 to 21 by axis.", "Only the nearest neighbours are listed, so longer bonds may be left out.", "The remaining notes are on the crystal's structure and ground state.", "r²SCAN puts Cu's and Ag's filled d levels too high, so such a compound's gap is typically 0.6 to 1.1 eV too narrow, and can close."], "caution": "Some of these results are doubtful; see the notes after them.", "structure": {"origin_choice": 2, "cell": {"a": 3.872, "c": 8.737}, "sites": [["Y", "2c", 0.25, 0.25, 0.3723], ["Cu", "2a", 0.75, 0.25, 0], ["O", "2b", 0.75, 0.25, 0.5], ["Se", "2c", 0.25, 0.25, 0.8185]], "relaxed_in": "r²SCAN", "starting_structure": "a calculated one from the Materials Cloud three-dimensional crystals database, as copied in the data set Massive Atomic Diversity"}, "values": {"host_band_gap_eV": 3.01, "stable_charges": [2, 1, 0, -1, -2], "transition_levels": [{"charges": "+2/+1", "above_valence_band_eV": 0.55, "below_conduction_band_eV": 2.46}, {"charges": "+1/0", "above_valence_band_eV": 2.19, "below_conduction_band_eV": 0.82}, {"charges": "0/-1", "above_valence_band_eV": 2.54, "below_conduction_band_eV": 0.47}, {"charges": "-1/-2", "above_valence_band_eV": 2.97, "below_conduction_band_eV": 0.04}]}, "ground_state": {"method": "r²SCAN", "program": "our DFT code", "energy_above_hull_meV_per_atom": 13, "magnetic_order": "none"}, "notes_on_the_results": {"notes": ["VASP then ran DD-RSH-CAM on eight of the defect's structures and on the perfect cell, with the atoms held. Those are the states that were stable in r²SCAN or might become so, with any other spin that lay lowest in PBEsol but that neither of the two could hold, and the hybrid hasn't tested any other charge. The valence-band top is the perfect cell's highest level, moved by r²SCAN's step from its k-point to the true top, and the gap of 3.0 eV is DD-RSH-CAM's by our DFT code. DD-RSH-CAM's share of exact exchange falls from 100% at short range to 14% at long range, which is the inverse of the crystal's electronic permittivity, and is half way between at 0.4 Å. In our tests DD-RSH-CAM gives Cu₂O its measured gap, but makes those of CuCl, CuBr and CuI 0.5 to 0.8 eV too wide. Our DFT code then ran each of VASP's DD-RSH-CAM supercells again, with its own PAW files, starting from VASP's spins, and sought no other spin. The hybrid's energies and forces, the potentials for its size corrections and the perfect cell's levels are all our DFT code's. VASP's runs give only the shapes and heights of the defect's orbitals, which decide whether a state counts, and the atoms' shares of the spin.", "As the Fermi level rises through the gap, the defect's charge goes from +2 to +1, then 0, then −1, then −2. (+2/+1) lies 0.55 eV above the valence-band top and 2.46 eV below the conduction-band bottom. (+1/0) lies 2.19 eV above the valence-band top and 0.82 eV below the conduction-band bottom. (0/−1) lies 2.54 eV above the valence-band top and 0.47 eV below the conduction-band bottom. (−1/−2) lies 2.97 eV above the valence-band top and 0.04 eV below the conduction-band bottom.", "Counting from the valence-band top, the study from r²SCAN's energies, in HSE06's gap of 2.4 eV, has (+2/+1) at 0.56 eV; (+1/0) at 1.45 eV; (0/−1) at 1.87 eV; (−1/−2) at 2.36 eV. That puts (+2/+1) 1.87 eV, (+1/0) 0.98 eV, (0/−1) 0.56 eV and (−1/−2) 0.07 eV below HSE06's conduction-band bottom. That study's figures are by VASP.", "At a charge of +2, with two unpaired electrons and 95% of the atoms' spin on one V, it has 4 Se at 2.43 Å and 4 Cu at 2.84 Å, where Cu had 4 Se at 2.50 Å and 4 Cu at 2.74 Å. At a charge of +1, with three unpaired electrons and 96% of the atoms' spin on one V, it has 4 Se at 2.49 to 2.55 Å and 4 Cu at 2.81 to 2.90 Å, where Cu had 4 Se at 2.50 Å and 4 Cu at 2.74 Å. At a charge of 0, with four unpaired electrons and 87% of the atoms' spin on one V, it has 4 Se at 2.54 to 2.70 Å and 5 Cu at 2.79 to 2.98 Å, where Cu had 4 Se at 2.50 Å and 4 Cu at 2.74 Å, and lies 0.3 Å off the site, and one Cu atom has moved 0.9 Å towards the defect's site. At a charge of −1, with five unpaired electrons and 81% of the atoms' spin on one V, it has 4 Se at 2.56 to 2.73 Å and 5 Cu at 2.76 to 2.94 Å, where Cu had 4 Se at 2.50 Å and 4 Cu at 2.74 Å, and lies 0.3 Å off the site, and one Cu atom has moved 1.0 Å towards the defect's site. At a charge of −2, with four unpaired electrons and 89% of the atoms' spin on one V, it has 4 Se at 2.56 to 2.73 Å and 5 Cu at 2.58 to 2.97 Å, where Cu had 4 Se at 2.50 Å and 4 Cu at 2.74 Å, and lies 0.3 Å off the site, and one Cu atom has moved 1.2 Å towards the defect's site.", "Where V has a partly filled d or f shell, its levels are less sure, since its structures and spins come from semilocal functionals, and a hybrid too can misplace such a shell. That near the conduction-band bottom, and at so high a charge, (−1/−2) may not lie in the gap at all, given the error of the correction for the cell's size."]}, "run_times": {"this_property": ["Our DFT code, r²SCAN DFPT permittivity and Born charges with their ground state (8 atoms, 100 k-points, further k-points of its own for the field's response): 45 s on 4 vCPUs (AMD EPYC).", "Our DFT code, RPA@r²SCAN dielectric matrix at one q-point with its ground state (8 atoms, 4 k-points, 1,175 empty bands, 150 eV screening cutoff): 13 s on 16 vCPUs (AMD EPYC).", "Our DFT code, DD-RSH-CAM single point (8 atoms, 72 k-points): 24 s on 16 vCPUs (AMD EPYC).", "Our DFT code, DD-RSH-CAM's screened stand-in single point with band energies (8 atoms, 72 k-points, bands at 1 k-point): 32 s on 16 vCPUs (AMD EPYC).", "Our DFT code, r²SCAN single point (8 atoms, 72 k-points): 7 s on 4 vCPUs (AMD EPYC).", "Our DFT code, HSE06 single point with band energies (8 atoms, 72 k-points, bands at 1 k-point): 24 s on 16 vCPUs (AMD EPYC).", "Our DFT code, r²SCAN single point with band energies (8 atoms, 128 k-points, bands at 4 k-points): 8 s on 4 vCPUs (AMD EPYC).", "Our DFT code, r²SCAN DFPT Γ-point phonons, permittivity and Born charges with their ground state (8 atoms, 100 k-points, further k-points of its own for the field's response): 24 s on 16 vCPUs (AMD EPYC).", "pydefect, finite-size charge corrections, 60 runs: 2 to 4 s each on 4 vCPUs, summing to 2.5 min.", "Our DFT code, DD-RSH-CAM single point of a supercell, 9 runs (64 atoms, 1 k-point): from 15 min to 99 min (spin-polarised) on 4 vCPUs (Intel Xeon), summing to 6.3 h.", "Its runs, timed or not, include those on the perfect crystal, and the semilocal search for the defect's structures."]}}